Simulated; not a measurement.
{"formula": "BP", "space_group": "F-43m", "property": "a dopant's or impurity's charge states, levels and formation energy", "of": {"defect": "Zn on B's site"}, "series": ["Guests on B's site in BP (F-43m)", "Zn on B's site in different crystals"], "results": {"r²SCAN": {"method": {"name": "r²SCAN supercell at one k-point, searched from several starting structures in PBEsol, corrected for its size, and set against HSE06's band edges, with the energies of the states that are stable or nearly so from a larger supercell of 128 atoms at four k-points", "program": "VASP 6.6.1 for the supercells and the alignment of the band edges, and our DFT code for the host's permittivities, gap in HSE06 and competing phases, with our own scripts for the search, the relaxations and the size correction", "known_error": "As it's run here, 23 levels of single acceptors were 0.20 eV from measured ones on average, or 48% of their mean depth, and mostly too deep. It gave no value for 1 more, which may be the harder ones. The tests of the method as it's run here weren't blind: the calculation, and our rules for which values count, were refined after results on those cases had been seen, though nothing was fitted to them. With earlier builds and no larger supercell, a blind test missed our pass mark on 15 acceptors, whose depths were 0.20 eV from measured ones on average (75% of the mean depth), and mostly too large. Formation energies were checked only for 8 interstitial 3d metals in Si, and were 0.43 eV (16%) from measured ones on average, and mostly too low.", "formation_energies": "They are VASP's, all lowered by 0.05 eV, which is our DFT code's difference from it on single points at a charge of −1, each with its own elements. That is because VASP's PAW files here are lighter."}, "values": {"host_band_gap_in_HSE06_eV": 1.96, "stable_charges": [0, -1], "further_charges_may_be_stable": true, "transition_levels": [{"charges": "0/-1", "above_valence_band_eV": null, "below_conduction_band_eV": null}], "formation_energy_with_fermi_level_at_valence_band_top_eV": {"0": null, "-1": 3.42}, "formation_energy_with_fermi_level_in_mid_gap_eV": 2.44, "growth_for_these_energies": {"favours_the_defect": "most", "chemical_potentials_from_elements_at_0_K_eV": {"Zn": -0.2, "B": -0.57}, "in_equilibrium_with": ["solid Zn₃P₂ from the Materials Project", "solid ZnP₂ from the Materials Project"]}, "unpaired_electrons": {"0": 1, "-1": 0}}, "bader_charges": {"method": "Bader's partition of r²SCAN's density in our DFT code, on VASP's structures and spins, in units of e. They are usually much smaller than formal charges.", "by_the_cell's_charge": {"0": {"guest": 0.47, "atom_that_it_replaces": 0.67, "nearest_neighbours": [{"element": "P", "count": 4, "mean_charge": -0.73, "in_the_perfect_crystal": -0.67}]}, "−1": {"guest": 0.46, "atom_that_it_replaces": 0.67, "nearest_neighbours": [{"element": "P", "count": 4, "mean_charge": -0.72, "in_the_perfect_crystal": -0.67}]}}}, "second_code": {"method": "Our DFT code repeated the stable states in r²SCAN as single points on VASP's structures and spins, with its own PAW files and its own energies of the elements. It then searched each for a lower electronic state, with the spin free and the atoms held. The structures, the band edges, any change in a larger supercell and any hydrogen-like estimate are taken from the first calculation, so those aren't checked.", "formation_energy_from_the_elements_in_mid_gap": {"VASP_eV": 2.86, "dft_eV": 2.81, "difference_as_percent": -1.8}, "search_by_charge": {"0": "It found no state more than 0.05 eV lower.", "−1": "It found no state more than 0.05 eV lower."}}}, "HSE06": {"method": {"name": "HSE06 supercell at one k-point, with the atoms relaxed from where r²SCAN left them after a search in PBEsol, and corrected for its size, with r²SCAN's changes of energy in a larger supercell of 128 atoms at four k-points", "program": "Our DFT code, after the semilocal runs in VASP 6.6.1, with our own scripts for the search, the relaxations and the size correction", "known_error": "As it's run here, 22 levels of single acceptors were 0.12 eV from measured ones on average, or 29% of their mean depth. It gave no value for 2 more, which may be the harder ones. The tests of the method as it's run here weren't blind: the calculation, and our rules for which values count, were refined after results on those cases had been seen, though nothing was fitted to them."}, "values": {"host_band_gap_eV": 1.96, "stable_charges": [0, -1], "further_charges_may_be_stable": true, "transition_levels": [{"charges": "0/-1", "above_valence_band_eV": 0.46, "below_conduction_band_eV": 1.5}]}}, "DD-RSH-CAM": {"method": {"name": "DD-RSH-CAM supercell at one k-point, with the atoms relaxed from where r²SCAN left them after a search in PBEsol, and corrected for its size, with r²SCAN's changes of energy in a larger supercell of 128 atoms at four k-points", "program": "Our DFT code, after the semilocal runs in VASP 6.6.1, with our own scripts for the search, the relaxations and the size correction", "known_error": "As it's run here, 20 levels of single acceptors were 0.53 eV from measured ones on average, or 122% of their mean depth, and mostly too deep. We count that as a miss. It gave no value for 4 more, which may be the harder ones. The tests of the method as it's run here weren't blind: the calculation, and our rules for which values count, were refined after results on those cases had been seen, though nothing was fitted to them."}, "values": {"host_band_gap_eV": 1.95, "stable_charges": [1, 0, -1], "transition_levels": [{"charges": "+1/0", "above_valence_band_eV": 0.28, "below_conduction_band_eV": 1.67}, {"charges": "0/-1", "above_valence_band_eV": 0.56, "below_conduction_band_eV": 1.4}], "capture_of_a_carrier": {"check_of_the_relaxation_energy": {"method": "r²SCAN in VASP, on its own structures, corrected for each cell's size", "in_the_first_supercell_at_one_k_point_eV": 0.13, "in_128_atoms_with_four_k_points_eV": 0.07, "note": "With those four the defect's level is a partly filled band, which can hide a real Jahn–Teller distortion, so that cell's value may itself be too low."}, "doubt": "In r²SCAN a larger supercell with four k-points makes the relaxation energy 46% lower. With those four the defect's level is a partly filled band, which can hide a real Jahn–Teller distortion, so that cell's value may itself be too low. Neither cell's value is known to be right. This capture's own is the first cell's, so it and the distance, Huang–Rhys factor, barrier and emission that go with it can't be trusted. The zero-phonon line doesn't depend on it.", "charge_before": 0, "captures": "electron", "zero_phonon_line_eV": 1.4, "relaxation_energy_eV": 0.15, "mean_phonon_energy_meV": 81, "huang_rhys_factor": null, "classical_barrier_to_nonradiative_capture_eV": null, "emission_peak_if_radiative_eV": null, "emission_width_at_300_K_eV": null}}}}, "formation_energy_from_the_elements_in_mid_gap": {"about": "The guest comes from its element at 0 K, and any atom that it replaces returns to its own, so no compound limits their chemical potentials. The Fermi level is in the middle of HSE06's gap, and each method has its own lowest charge there. The elements have r²SCAN's structures and magnetic orders in each method, but for weak moments and moves worth under 0.05 eV, and any change that r²SCAN found in a larger supercell is added in each. Unless it's noted otherwise, the r²SCAN and rev-vdW-DF2 values are VASP's, shifted by our DFT code's difference from it on single points in r²SCAN. The HSE06 value comes from the same code and supercells as its levels, with no dispersion forces. The rev-vdW-DF2 value comes from single points in VASP on r²SCAN's structures and spins, at each charge within 0.5 eV of the lowest in r²SCAN. HSE06's and rev-vdW-DF2's formation energies haven't been checked against measurements.", "r²SCAN": {"program": "VASP, shifted towards our DFT code", "charge": -1, "energy_eV": 2.81}, "HSE06": {"program": "our DFT code", "charge": -1, "energy_eV": 2.94, "by_charge_with_fermi_level_at_valence_band_top_eV": {"0": 3.45, "−1": 3.92}}, "rev-vdW-DF2": {"program": "VASP, shifted towards our DFT code", "charge": -1, "energy_eV": 2.78}, "agreement": {"on_the_sign": "they agree", "spread_eV": 0.16, "spread_as_percent_of_the_mean_size": 6}}, "explaining_quantities": {"about": "These are for the first supercell, and the charges that came out stable, except those whose energy is only an estimate. Each functional relaxes from the last one's structure, and stops once it's predicted to gain under 8 meV more (16 in r²SCAN, after its first step), so distances may be a few hundredths of an Å off its own minimum, or still the last one's. One k-point can split bonds that should be equal, by as much as 6% for a soft centre in a narrow gap, and so a splitting of that size doesn't show a real distortion. A guest's move off its site may be false too. Orbitals are Kohn–Sham ones at the supercell's one k-point, which misses the band edges, and count from that functional's own valence-band top with no correction for the cell's charge, so they aren't transition levels. The nearest atoms needn't all be bonded.", "host_band_edges_on_r²SCAN's_structure_with_the_mean_potentials_aligned": {"r²SCAN": {"valence_band_top_eV": 0.0, "conduction_band_bottom_eV": 1.44}, "HSE06": {"valence_band_top_eV": -0.38, "conduction_band_bottom_eV": 1.58}}, "host_static_permittivity_in_r²SCAN_principal_values": [8.8, 8.8, 8.8], "r²SCAN": {"moments_and_shares": "within VASP's atomic spheres", "nearest_atoms_of_the_replaced_atom_Å": {"P": [1.96, 1.96, 1.97, 1.97]}, "by_charge": {"0": {"is_settled": false, "no_atom_moved_in_this_functional": true, "nearest_atoms_Å": {"P": [2.14, 2.14, 2.18, 2.19]}, "guest_off_its_site_Å": 0.05, "largest_move_of_a_host_atom_Å": 0.2, "the_cell's_moment_μB": 1, "moment_on_the_guest_μB": 0.09, "highest_filled_orbital": {"eV": 0.13, "percent_on_the_guest": 11}, "lowest_empty_orbital": {"eV": 0.42, "percent_on_the_guest": 14}}, "-1": {"no_atom_moved_in_this_functional": true, "nearest_atoms_Å": {"P": [2.15, 2.15, 2.15, 2.15]}, "guest_off_its_site_Å": 0.02, "largest_move_of_a_host_atom_Å": 0.19, "the_cell's_moment_μB": 0, "highest_filled_orbital": {"eV": 0.29, "percent_on_the_guest": 15}, "lowest_empty_orbital": {"eV": 2.07, "percent_on_the_guest": 2}}}}, "HSE06": {"moments_and_shares": "Hirshfeld's and Voronoi's, in our DFT code", "nearest_atoms_of_the_replaced_atom_Å": {"P": [1.96, 1.96, 1.97, 1.97]}, "by_charge": {"+1": {"is_settled": false, "nearest_atoms_Å": {"P": [2.15, 2.15, 2.24, 2.25]}, "guest_off_its_site_Å": 0.06, "largest_move_of_a_host_atom_Å": 0.26, "the_cell's_moment_μB": 0, "highest_filled_orbital": {"eV": -0.35, "percent_on_the_guest": 14}, "lowest_empty_orbital": {"eV": 0.71, "percent_on_the_guest": 9}}, "0": {"nearest_atoms_Å": {"P": [2.15, 2.15, 2.21, 2.21]}, "guest_off_its_site_Å": 0.05, "largest_move_of_a_host_atom_Å": 0.22, "the_cell's_moment_μB": 1, "moment_on_the_guest_μB": 0.12, "highest_filled_orbital": {"eV": 0.07, "percent_on_the_guest": 8}, "lowest_empty_orbital": {"eV": 0.85, "percent_on_the_guest": 11}}, "-1": {"nearest_atoms_Å": {"P": [2.15, 2.15, 2.15, 2.15]}, "guest_off_its_site_Å": 0.02, "largest_move_of_a_host_atom_Å": 0.2, "the_cell's_moment_μB": 0, "highest_filled_orbital": {"eV": 0.21, "percent_on_the_guest": 10}, "lowest_empty_orbital": {"eV": 2.61, "percent_on_the_guest": 1}}}}, "DD-RSH-CAM": {"moments_and_shares": "Hirshfeld's and Voronoi's, in our DFT code", "nearest_atoms_of_the_replaced_atom_Å": {"P": [1.96, 1.96, 1.97, 1.97]}, "by_charge": {"+1": {"nearest_atoms_Å": {"P": [2.15, 2.15, 2.25, 2.25]}, "guest_off_its_site_Å": 0.06, "largest_move_of_a_host_atom_Å": 0.26, "the_cell's_moment_μB": 0, "highest_filled_orbital": {"eV": -0.32, "percent_on_the_guest": 13}, "lowest_empty_orbital": {"eV": 0.85, "percent_on_the_guest": 8}}, "0": {"nearest_atoms_Å": {"P": [2.16, 2.16, 2.21, 2.21]}, "guest_off_its_site_Å": 0.05, "largest_move_of_a_host_atom_Å": 0.23, "the_cell's_moment_μB": 1, "moment_on_the_guest_μB": 0.11, "highest_filled_orbital": {"eV": 0.08, "percent_on_the_guest": 7}, "lowest_empty_orbital": {"eV": 0.97, "percent_on_the_guest": 10}}, "-1": {"nearest_atoms_Å": {"P": [2.16, 2.16, 2.16, 2.16]}, "guest_off_its_site_Å": 0.02, "largest_move_of_a_host_atom_Å": 0.21, "the_cell's_moment_μB": 0, "highest_filled_orbital": {"eV": 0.23, "percent_on_the_guest": 10}, "lowest_empty_orbital": {"eV": 2.58, "percent_on_the_guest": 1}}}}}, "structure": {"host": {"relaxed_in": "r²SCAN", "relaxed_by": "our DFT code", "cell": {"a": 4.536}, "sites": [["B", "4a", 0, 0, 0], ["P", "4c", 0.25, 0.25, 0.25]], "starting_structure": "a measured one from the Crystallography Open Database"}, "defect_in_r²SCAN": {"supercell_vectors_Å": [[-6.804, 0.0, 6.804], [0.0, 6.804, 6.804], [-6.804, 6.804, 0.0]], "the_16_nearest_atoms_from_the_guest_by_charge_Å": {"0, not settled": [["P", 1.25, -1.26, -1.2], ["P", -1.25, 1.26, -1.2], ["P", -1.23, -1.23, 1.31], ["P", 1.23, 1.24, 1.31], ["B", 0.01, -2.29, -2.25], ["B", -2.29, 0.01, -2.25], ["B", 2.29, -0.01, -2.25], ["B", -0.01, 2.29, -2.25], ["B", -2.28, -2.28, 0.03], ["B", 2.28, 2.28, 0.03], ["B", -2.29, 2.29, 0.03], ["B", 2.29, -2.29, 0.03], ["B", 0.0, -2.29, 2.33], ["B", -2.29, 0.0, 2.34], ["B", 0.0, 2.29, 2.34], ["B", 2.29, 0.0, 2.34]], "-1": [["P", 1.23, 1.23, 1.25], ["P", -1.24, 1.25, -1.23], ["P", -1.23, -1.24, 1.25], ["P", 1.24, -1.25, -1.23], ["B", 0.01, -2.29, -2.27], ["B", -2.29, 0.02, -2.27], ["B", -0.01, 2.29, -2.27], ["B", 2.29, -0.02, -2.27], ["B", -2.29, 2.29, 0.01], ["B", 2.29, -2.29, 0.01], ["B", -2.29, -2.29, 0.03], ["B", 2.29, 2.29, 0.03], ["B", 0.01, 2.29, 2.31], ["B", -2.29, -0.01, 2.31], ["B", -0.01, -2.29, 2.31], ["B", 2.29, 0.01, 2.31]]}}}, "notes": {"on all the methods": ["Charges from +1 to −1 were calculated, in a supercell of 54 atoms whose images lie 9.6 Å apart. There, at one mean-value k-point, away from Γ, VASP relaxed 21 defect structures with PBEsol, and then, with r²SCAN, the best at each charge that the defect held. A relaxation stops, often at its first step in the second functional, once it is predicted to gain under 4 meV more in the first or 8 meV in the second (16 after its first step), and that gain is counted. One that runs out of steps may have up to 50 meV left. The size correction (after Kumagai and Oba) uses a static permittivity of 8.8. Of the structures in PBEsol, 12 began from random distortions, at charges of +1, 0 and −1. Where PBEsol left other forms near the best there, the lowest few were relaxed in r²SCAN too. That stage found no clearly lower state that is counted.", "Only the nearest neighbours are listed, so longer bonds may be left out.", "Every value leaves out spin–orbit coupling, which in r²SCAN hardly changes the host's gap.", "The host was relaxed with its symmetry kept. On a coarser k-mesh that both codes took, VASP's gap with the supercell's PAW files differs from our DFT code's in HSE06 by −0.009 eV (−0.5%), and in DD-RSH-CAM by +0.012 eV (+0.6%).", "DD-RSH-CAM's share of exact exchange comes from the electronic permittivity in r²SCAN, and wasn't made self-consistent. Fitted to the screening in the random-phase approximation on r²SCAN's bands, its inverse range is 1.42 Å⁻¹.", "The search can still miss a lower structure. In 91 settled defects of a random sample, twelve further random starting structures at each charge that they held lowered the least energy at some Fermi level by over 0.1 eV in 11, in r²SCAN's first supercell. The median of those falls was 0.4 eV (17% of the gap), and the largest 1.9 eV. Counting unstable charges too, 27 of 424 states fell by over 0.1 eV. This record's values include no such further random structures.", "To scale any error here, 0.1 eV is 5.1% of this crystal's gap in HSE06. The tests and other runs of ours that the methods' notes cite mostly used earlier builds of the programs."], "on r²SCAN": ["Aligned by the mean electrostatic potential, HSE06's valence-band top lies 0.38 eV below r²SCAN's, and its conduction-band bottom 0.14 eV above r²SCAN's, whose gap is 1.44 eV with the supercell's settings. Unless it is said below, a deep level stays put while those edges move, so its depth changes by that edge's shift.", "With r²SCAN, VASP also relaxed the states that are stable or nearly so in a larger supercell, of 128 atoms whose images lie 12.8 Å apart, and corrected them likewise. That changed their energies by −0.02 eV at 0 and −0.25 eV at −1. In that cell they and the perfect crystal were last relaxed with four k-points in place of one, which by itself changed their energies by up to 0.09 eV. The results include those changes, while the structures and the relaxation that follows a capture are the first cell's. Any other charge takes the change of the nearest one that was repeated. Counting from the valence-band top, the first cell alone gave (0/−1) at 0.91 eV. Not all of that is settled. A still larger cell might move (0/−1) and the formation energy by up to as much again, either way.", "It isn't clear whether one of its orbitals shifts with a band edge from r²SCAN to HSE06, which leaves its donor level (between 1.54 and 1.96 eV below the conduction-band bottom) and its acceptor level (between 0.30 and 0.68 eV above the valence-band top) unsettled.", "At a charge of −1, it has 4 P at 2.15 Å, where B had 4 P at 1.96 Å. At a charge of 0, with one unpaired electron and 54% of the atoms' spin on two P, one Zn and two B, it has 4 P at 2.14 to 2.19 Å, where B had 4 P at 1.96 Å.", "At a charge of 0 the defect can capture an electron from the conduction-band bottom, which frees 1.28 eV. Its luminescence isn't settled, since its level (0/−1) turns on whether one of its orbitals moves with a band edge, which is in doubt, so these numbers are only for information. The atoms then move, by 0.5 amu^½ Å in mass-weighted distance, and give 0.13 eV to phonons, so the emission peaks at 1.15 eV. By the forces that set off that motion, the phonons' mean energy is 81 meV, and so the Huang–Rhys factor is 1.6. That makes the band 0.24 eV wide at half its height in the cold, and 0.25 eV at 300 K. The two states' parabolas cross 2.6 eV up, which is the classical barrier to capture without light. Any error in HSE06's gap passes into these energies.", "These further numbers aren't settled. At a charge of 0 the search for a trapped hole found one that is bound by 0.84 eV, but only 15% of it lies on its leading atom. The distortion that traps the hole costs 0.29 eV, so that its light would peak at 0.83 eV.", "These numbers aren't settled, and are only for information. With the Fermi level at the valence-band top, the formation energy came out at 3.08 eV at a charge of +1 and 2.74 eV at 0. Counted from the valence-band top, the runs put the level (0/−1) at 0.68 eV.", "The chemical potentials rest on energies at 0 K in r²SCAN, by our DFT code, of the elements, the host and any competing phases, each relaxed within its symmetry and searched for lower magnetic states in small cells. Those phases were picked from lists of known and predicted crystals by earlier calculations and learned potentials' estimates, so one may have been missed. Unmeasured cells that seem to be only the host with a little of the guest weren't counted."], "on HSE06": ["Our DFT code then relaxed the perfect cell and three of the defect's structures in HSE06, on the same lattice. The perfect cell's atoms hardly moved. The valence-band top is the perfect cell's highest level, moved by HSE06's step from its k-point to the true top, and the gap of 2.0 eV is HSE06's by our DFT code.", "A charge of +1 isn't counted, since its last carriers may belong to the host, and stay near the defect only in so small a cell. But it may be a real state of the defect.", "At each structure's end our DFT code searched for a lower electronic state, with the net spin free. The atoms were held in that search, so it can miss a state that is lower only once they have moved. For the states that count it found none more than 0.03 eV lower.", "With r²SCAN, VASP also relaxed the states that are stable or nearly so in a larger supercell, of 128 atoms whose images lie 12.8 Å apart, and corrected them likewise. That changed their energies by −0.02 eV at 0 and −0.25 eV at −1. In that cell they and the perfect crystal were last relaxed with four k-points in place of one, which by itself changed their energies by up to 0.09 eV. HSE06 wasn't run in that cell, and its energies at those charges are given the same changes. A still larger cell might move a level by up to as much again, either way. Any other charge takes the change of the nearest one that was repeated.", "As the Fermi level rises through the gap, the defect's charge seems to go from +1 to 0, then −1. (+1/0) isn't settled, and came out 0.18 eV above the valence-band top and 1.78 eV below the conduction-band bottom. (0/−1) lies 0.46 eV above the valence-band top and 1.50 eV below the conduction-band bottom.", "Counting from the valence-band top, the study from r²SCAN's energies, in the same gap, has (0/−1) at 0.68 eV. Not all of that study's levels are settled.", "At a charge of −1, it has 4 P at 2.15 Å, where B had 4 P at 1.96 Å. At a charge of 0, with one unpaired electron and 50% of the atoms' spin on three P and one Zn, it has 4 P at 2.15 to 2.21 Å, where B had 4 P at 1.96 Å. At a charge of +1, it has 4 P at 2.15 to 2.25 Å, where B had 4 P at 1.96 Å.", "The defect's own relaxation in HSE06 gained 0.02 eV at +1, 0.01 eV at 0 and 0.00 eV at −1.", "At a charge of 0 the defect can capture an electron from the conduction-band bottom, which frees 1.50 eV. The atoms then move, by 0.6 amu^½ Å in mass-weighted distance, and give 0.18 eV to phonons. By the forces that set off that motion, the phonons' mean energy is 79 meV. Any error in HSE06's gap passes into these energies. This hybrid's light, as it's calculated here, wasn't checked against measurement. In r²SCAN a larger supercell with four k-points makes the relaxation energy 46% lower. With those four the defect's level is a partly filled band, which can hide a real Jahn–Teller distortion, so that cell's value may itself be too low. Neither cell's value is known to be right. This capture's own is the first cell's, so it and the distance, Huang–Rhys factor, barrier and emission that go with it can't be trusted. The zero-phonon line doesn't depend on it.", "This Zn has no valence electron left to give once the defect's charge is −1, so at +1 the further holes are on the host's atoms."], "on DD-RSH-CAM": ["Our DFT code then relaxed the perfect cell and three of the defect's structures in DD-RSH-CAM, on the same lattice. The perfect cell's atoms hardly moved. The valence-band top is the perfect cell's highest level, moved by DD-RSH-CAM's step from its k-point to the true top, and the gap of 2.0 eV is DD-RSH-CAM's by our DFT code. DD-RSH-CAM's share of exact exchange falls from 100% at short range to 11% at long range, which is the inverse of the crystal's electronic permittivity, and is half way between at 0.3 Å.", "The study in r²SCAN doesn't give +1 as a stable charge. In the hybrid, our test of the orbitals doesn't show the last carriers there to be the band's own. They may still lie largely on the host's atoms, so that charge is less sure.", "At each structure's end our DFT code searched for a lower electronic state, with the net spin free. The atoms were held in that search, so it can miss a state that is lower only once they have moved. For the states that count it found none more than 0.03 eV lower.", "With r²SCAN, VASP also relaxed the states that are stable or nearly so in a larger supercell, of 128 atoms whose images lie 12.8 Å apart, and corrected them likewise. That changed their energies by −0.02 eV at 0 and −0.25 eV at −1. In that cell they and the perfect crystal were last relaxed with four k-points in place of one, which by itself changed their energies by up to 0.09 eV. DD-RSH-CAM wasn't run in that cell, and its energies at those charges are given the same changes. A still larger cell might move a level by up to as much again, either way. Any other charge takes the change of the nearest one that was repeated.", "As the Fermi level rises through the gap, the defect's charge goes from +1 to 0, then −1. (+1/0) lies 0.28 eV above the valence-band top and 1.67 eV below the conduction-band bottom. (0/−1) lies 0.56 eV above the valence-band top and 1.40 eV below the conduction-band bottom.", "Counting from the valence-band top, the study from r²SCAN's energies, in HSE06's gap of 2.0 eV, has (0/−1) at 0.68 eV. That puts (0/−1) 1.28 eV below HSE06's conduction-band bottom. Not all of that study's levels are settled.", "At a charge of −1, it has 4 P at 2.16 Å, where B had 4 P at 1.96 Å. At a charge of 0, with one unpaired electron and 49% of the atoms' spin on three P and one Zn, it has 4 P at 2.16 to 2.21 Å, where B had 4 P at 1.96 Å. At a charge of +1, it has 4 P at 2.15 to 2.25 Å, where B had 4 P at 1.96 Å.", "The defect's own relaxation in DD-RSH-CAM gained 0.03 eV at +1, 0.02 eV at 0 and 0.01 eV at −1.", "At a charge of 0 the defect can capture an electron from the conduction-band bottom, which frees 1.40 eV. The atoms then move, by 0.6 amu^½ Å in mass-weighted distance, and give 0.15 eV to phonons. By the forces that set off that motion, the phonons' mean energy is 81 meV. Any error in DD-RSH-CAM's gap passes into these energies. This hybrid's light, as it's calculated here, wasn't checked against measurement. In r²SCAN a larger supercell with four k-points makes the relaxation energy 46% lower. With those four the defect's level is a partly filled band, which can hide a real Jahn–Teller distortion, so that cell's value may itself be too low. Neither cell's value is known to be right. This capture's own is the first cell's, so it and the distance, Huang–Rhys factor, barrier and emission that go with it can't be trusted. The zero-phonon line doesn't depend on it.", "This Zn has no valence electron left to give once the defect's charge is −1, so at +1 the further holes are on the host's atoms."]}, "run_times": ["HSE06 single point, with a search for lower states, in our DFT code (54 atoms): 9 s on one H200.", "HSE06 relaxation, with a search for lower states, in our DFT code (54 atoms): 11 s on one H200.", "HSE06 band edges of the host in our DFT code (2 atoms): 4 s on 16 vCPUs (AMD EPYC).", "HSE06 relaxation, with a search for lower states, in our DFT code, 3 runs (54 atoms): 69 to 150 s each on 8 vCPUs (AMD EPYC, Intel Xeon).", "DD-RSH-CAM single point, with a search for lower states, in our DFT code (54 atoms): 12 s on one H200.", "DD-RSH-CAM relaxation, with a search for lower states, in our DFT code (54 atoms): 9 s on one H200.", "DD-RSH-CAM band edges of the host in our DFT code (2 atoms): 5 s on 16 vCPUs (AMD EPYC).", "DD-RSH-CAM relaxation, with a search for lower states, in our DFT code, 3 runs (54 atoms): 57 to 311 s each on 8 vCPUs (AMD EPYC, Intel Xeon).", "HSE06 single point, with a search for lower states, in our DFT code (54 atoms): 46 s on 8 vCPUs (Intel Xeon).", "DD-RSH-CAM single point, with a search for lower states, in our DFT code (54 atoms): 40 s on 8 vCPUs (Intel Xeon).", "HSE06 single point of a reference in our DFT code, 2 runs (2 to 12 atoms): 15 to 18 s each on 8 vCPUs (AMD EPYC).", "r²SCAN single point, with a search for lower states, in our DFT code, 3 runs (54 atoms): 22 to 51 s each on 8 vCPUs (AMD EPYC, Intel Xeon).", "r²SCAN single point of a reference in our DFT code, 2 runs (2 to 12 atoms): 3 to 5 s each on 8 vCPUs (AMD EPYC)."]}